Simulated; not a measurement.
{"formula": "RbCl", "space_group": "Fm-3m", "property": "the optical frequencies, with the atoms that move in each", "method": {"name": "lattice dynamics at Γ, starting from the crystal as relaxed in LAK", "program": "VASP 6.6.1", "run_in": "LAK", "as_run": ["VASP calculated the vibrations at Γ from displacements in LAK, for the relaxed crystal."], "in_general": "The harmonic frequencies at the zone centre of the primitive cell are calculated in the ground state's own method and magnetic order, for a metal or an insulator. They leave out the longitudinal shift, anharmonicity and the rest of the zone, so they can't show that a crystal is stable. Against 15 or more crystals' measurements, r²SCAN's and HSE06's highest frequency was typically 2 or 3% off, more if soft. Our DFT code gives the force constants, or VASP the forces on displaced atoms, from which our own scripts take them. The scripts impose the crystal's symmetry and the acoustic sum rule, and find the modes."}, "notes": ["VASP calculated the vibrations at Γ from displacements in LAK, for the relaxed crystal."], "structure": {"cell": {"a": 6.546}, "sites": [["Rb", "4a", 0, 0, 0], ["Cl", "4b", 0.5, 0.5, 0.5]], "relaxed_in": "LAK", "starting_structure": "a measured one from the Crystallography Open Database"}, "values": {"lowest_optical_vibration_at_Γ_in_cm⁻¹": 132, "highest_vibration_at_Γ_without_the_longitudinal_shift_in_cm⁻¹": 132}, "notes_on_the_results": {"notes": ["Optical vibrations at Γ in cm⁻¹: 132 (×3). Its kinetic energy is 71% Cl and 29% Rb. In a polar crystal these are the transverse frequencies.", "Each element's frequency in cm⁻¹, if one of its atoms moved in every primitive cell, all in step, with the other atoms held, as a root mean square over sites and directions: Rb 71 and Cl 111. The root mean square of all the frequencies at Γ, with the three acoustic ones as zero, is 93 cm⁻¹."]}, "run_times": {"this_calculation": ["VASP, LAK forces in one displaced cell for Γ phonons, 2 runs (2 atoms, 5×5×5 k-mesh): 26 to 28 s each on 16 vCPUs."]}}